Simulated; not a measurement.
{"series": "surface segregation, as the cover changes (dopant: Te; crystal: Si; face: (001)-2×1; strain: strained by +1.5% in its plane)", "what_changes": "the cover", "about": "These values are gathered from the members' own records, and the series may have further members that aren't given here. A pair of members is compared in the methods that have both. The methods disagree on it if two put it in opposite orders, each by more than any stated margin, and it's otherwise too close to tell if one is within that margin. Signs are counted likewise. A percentage is null where the mean size is within the margin. Agreement between methods doesn't show that they're right.", "quantities": [{"quantity": "the segregation energy from a deep layer to the lowest site in the outermost layer of the atoms that it replaces, with any cover left in place, in eV", "methods_and_checks": ["Plane-wave PAW DFT on slabs in the DFT code, with no zero-point terms. The structures were relaxed with r²SCAN+rVV10, and any other method is a single point on those. This sort of step missed our check against measurements. Against 6 measured segregation enthalpies on Si(001) and Ge(001), r²SCAN+rVV10 was off by 0.29 eV on average (53% of their mean size), and too low in 4. On the same structures the error was 0.30 eV (53%) in HSE06-D3(BJ), 0.26 eV (47%) in rev-vdW-DF2, 0.28 eV (51%) in RPBE. Of 9 differences over 0.3 eV between those cases, r²SCAN+rVV10 had the right sign in 8, and was off by 0.39 eV (72%) on average. The references are all one laboratory's, from growth that may not have reached equilibrium, and no compound was checked. RPBE has no dispersion term, so can put a state that dispersion binds, as it does a large adsorbed molecule, far too high. The methods' agreement is therefore also counted without it. "], "members": [{"member": "H", "note": "Its own record lists a doubt. The program warned of one of its states in HSE06-D3(BJ).", "r²SCAN+rVV10": -0.74, "HSE06-D3(BJ)": -0.75, "rev-vdW-DF2": -0.7, "RPBE": -0.79}, {"member": "none", "note": "Its own record lists a doubt. On a finer k-mesh, r²SCAN+rVV10 gives -3.1 eV. The program warned of one of its states in HSE06-D3(BJ).", "r²SCAN+rVV10": -3.23, "HSE06-D3(BJ)": -3.31, "rev-vdW-DF2": -3.04, "RPBE": -3.13}], "agreement": {"margin": 0.03, "all methods but RPBE": {"on_each_member's_sign": {"agree": 2, "disagree": 0}, "on_each_pair's_order": {"agree": 1, "disagree": 0}}, "all methods": {"on_each_member's_sign": {"agree": 2, "disagree": 0}, "on_each_pair's_order": {"agree": 1, "disagree": 0}}, "HSE06-D3(BJ) against r²SCAN+rVV10": {"on_each_member's_sign": {"agree": 2, "disagree": 0}, "on_each_pair's_order": {"agree": 1, "disagree": 0}, "mean_difference": -0.045, "mean_absolute_difference_as_percent_of_the_mean_size": 2.3, "mean_absolute_difference_in_changes_between_members_as_percent_of_their_mean_size": 2.8}, "rev-vdW-DF2 against r²SCAN+rVV10": {"on_each_member's_sign": {"agree": 2, "disagree": 0}, "on_each_pair's_order": {"agree": 1, "disagree": 0}, "mean_difference": 0.115, "mean_absolute_difference_as_percent_of_the_mean_size": 5.8, "mean_absolute_difference_in_changes_between_members_as_percent_of_their_mean_size": 6.0}, "RPBE against r²SCAN+rVV10": {"on_each_member's_sign": {"agree": 2, "disagree": 0}, "on_each_pair's_order": {"agree": 1, "disagree": 0}, "mean_difference": 0.025, "mean_absolute_difference_as_percent_of_the_mean_size": 3.8, "mean_absolute_difference_in_changes_between_members_as_percent_of_their_mean_size": 6.0}}}, {"quantity": "the segregation energy from a deep layer to the lowest site in the second outermost layer of the atoms that it replaces, with any cover left in place, in eV", "methods_and_checks": ["Plane-wave PAW DFT on slabs in the DFT code, with no zero-point terms. The structures were relaxed with r²SCAN+rVV10, and any other method is a single point on those. This sort of step missed our check against measurements. Against 6 measured segregation enthalpies on Si(001) and Ge(001), r²SCAN+rVV10 was off by 0.29 eV on average (53% of their mean size), and too low in 4. On the same structures the error was 0.30 eV (53%) in HSE06-D3(BJ), 0.26 eV (47%) in rev-vdW-DF2, 0.28 eV (51%) in RPBE. Of 9 differences over 0.3 eV between those cases, r²SCAN+rVV10 had the right sign in 8, and was off by 0.39 eV (72%) on average. The references are all one laboratory's, from growth that may not have reached equilibrium, and no compound was checked. RPBE has no dispersion term, so can put a state that dispersion binds, as it does a large adsorbed molecule, far too high. The methods' agreement is therefore also counted without it. "], "members": [{"member": "H", "note": "Its own record lists a doubt. The program warned of one of its states in HSE06-D3(BJ).", "r²SCAN+rVV10": -0.4, "HSE06-D3(BJ)": -0.35, "rev-vdW-DF2": -0.39, "RPBE": -0.46}, {"member": "none", "note": "Its own record lists a doubt. On a finer k-mesh, r²SCAN+rVV10 gives -1.16 eV. The program warned of one of its states in HSE06-D3(BJ).", "r²SCAN+rVV10": -1.28, "HSE06-D3(BJ)": -1.4, "rev-vdW-DF2": -1.08, "RPBE": -1.15}], "agreement": {"margin": 0.03, "all methods but RPBE": {"on_each_member's_sign": {"agree": 2, "disagree": 0}, "on_each_pair's_order": {"agree": 1, "disagree": 0}}, "all methods": {"on_each_member's_sign": {"agree": 2, "disagree": 0}, "on_each_pair's_order": {"agree": 1, "disagree": 0}}, "HSE06-D3(BJ) against r²SCAN+rVV10": {"on_each_member's_sign": {"agree": 2, "disagree": 0}, "on_each_pair's_order": {"agree": 1, "disagree": 0}, "mean_difference": -0.035, "mean_absolute_difference_as_percent_of_the_mean_size": 10.1, "mean_absolute_difference_in_changes_between_members_as_percent_of_their_mean_size": 19.3}, "rev-vdW-DF2 against r²SCAN+rVV10": {"on_each_member's_sign": {"agree": 2, "disagree": 0}, "on_each_pair's_order": {"agree": 1, "disagree": 0}, "mean_difference": 0.105, "mean_absolute_difference_as_percent_of_the_mean_size": 12.5, "mean_absolute_difference_in_changes_between_members_as_percent_of_their_mean_size": 21.6}, "RPBE against r²SCAN+rVV10": {"on_each_member's_sign": {"agree": 2, "disagree": 0}, "on_each_pair's_order": {"agree": 1, "disagree": 0}, "mean_difference": 0.035, "mean_absolute_difference_as_percent_of_the_mean_size": 11.3, "mean_absolute_difference_in_changes_between_members_as_percent_of_their_mean_size": 21.6}}}]}